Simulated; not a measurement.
{"formula": "LuMn2", "space_group": "Cmcm", "property": "phonon-limited electrical resistivity", "method": {"name": "An attempt at harmonic phonons and their coupling to each spin's electrons by linear response in PBEsol, without spin–orbit coupling", "program": "dft", "known_error": "It leaves out magnons and disorder of the spins, and in our tests it gave 0.24 to 0.79 times the measured resistivities of seven magnets that are ordered at 300 K, and Fe's current a polarisation of 21%, against 77% measured in a film (arXiv:2412.20531)."}, "notes": ["It's in PBEsol since we don't run r²SCAN's linear response on magnets.", "The remaining notes are on the crystal's structure and ground state.", "r²SCAN can give a metal moments that are too large, or that the real one lacks, and can choose the wrong order.", "r²SCAN's large moments on Mn made several metals' volumes over 5% too large in our tests."], "caution": "Some of these results are doubtful; see the notes after them.", "values": {"resistivity_300K_microohm_cm": null}, "structure": {"cell": {"a": 5.422, "b": 9.24, "c": 8.752}, "sites": [["Lu", "8f", 0, 0.33, 0.0635], ["Mn", "4a", 0, 0, 0], ["Mn", "4c", 0, 0.8156, 0.25], ["Mn", "8g", 0.2494, 0.0704, 0.25]], "relaxed_in": "r²SCAN", "starting_structure": "a calculated one from the Materials Project"}, "ground_state": {"method": "r²SCAN", "program": "dft", "energy_above_hull_meV_per_atom": 15, "magnetic_order": "ferrimagnetic"}, "notes_on_the_results": {"notes": ["No value is given. PBEsol loses or turns 68% of its moments, so the response would be of another state than the ground state's. Either state may be the real one.", "In PBEsol it has an imaginary harmonic phonon, of 1.5i meV at q = (0.33, 0, 0) in the reciprocal axes of the cell that is given, which is small enough to be an error of the meshes or the functional. In that phonon, Mn has 100% of the atoms' mean square displacement. That displacement is 78% along c and 14% along b. Of the mean square motion between Mn and its nearest neighbours (Mn), 45% is along the bonds and the rest across them. No larger mesh was tried, by our limits on a calculation's memory and time.", "The run wasn't on the structure given, but on the one to which it relaxes again in PBEsol.", "The remaining notes are on the crystal's structure and ground state.", "The crystal's relaxation began in space group P6_3/mmc with 12 atoms in the primitive cell, and didn't keep that symmetry.", "The crystal lies 15 meV per atom above another structure of this formula, one built by analogy with a form of LuFe₂, in space group Fd-3m.", "Its opposed Mn moments are equal, as in an antiferromagnet, and it counts as ferrimagnetic only because no symmetry relates their sites.", "A non-collinear magnetic order, of which none was calculated, is likely to be lower."]}, "run_times": {"this_property": ["PBEsol single point (12 atoms, 48 k-points, spin-polarised): 13 s on 4 vCPUs (Intel Xeon).", "PBEsol single point (12 atoms, 480 k-points, spin-polarised): 14 s on 16 vCPUs (AMD EPYC).", "PBEsol relaxation, 2 runs (12 atoms, spin-polarised): 10 s (240 k-points, 2 steps) and 43 s (180 k-points, 10 steps) on 16 vCPUs.", "PBEsol DFPT electron–phonon coupling with its ground state and Boltzmann resistivity, stopped early after an imaginary phonon (12 atoms, 324 k-points, 12-point q-mesh, spin-polarised): 4.5 h on 60 vCPUs (Intel Xeon).", "Together these used 269 vCPU-hours."]}}